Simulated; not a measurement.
{"formula": "SrCuCrTe3", "space_group": "Cmcm", "property": "magnetic moments under pressure", "method": {"name": "r²SCAN+rVV10, from cells of slightly less and more volume with the shape and atoms relaxed, at 0 K", "program": "dft", "known_error": "In our tests of r²SCAN on three strongly magnetic metals, the net moment's fall with pressure was within 12% of the measured one in two of them, but three times too small in YFe₂, and in 29 crystals whose d ln m/d ln V was 1 or more, another meta-GGA found no magnetic order in half, and typically differed by a factor of two in the rest."}, "notes": ["The values leave out spin–orbit coupling.", "The remaining notes are on the crystal's structure and ground state.", "r²SCAN+rVV10 can give a metal moments that are too large, or that the real one lacks, and can choose the wrong order."], "caution": "The crystal's structure or ground state is in some doubt; see the notes after the results.", "structure": {"cell": {"a": 4.19, "b": 13.78, "c": 10.725}, "sites": [["Sr", "4c", 0, 0.2386, 0.25], ["Cu", "4c", 0, 0.5375, 0.25], ["Cr", "4a", 0, 0, 0], ["Te", "4c", 0, 0.9286, 0.25], ["Te", "8f", 0, 0.3675, 0.5425]], "relaxed_in": "r²SCAN+rVV10", "starting_structure": "a calculated one from the Open Quantum Materials Database"}, "values": {"log_moment_slope_with_log_volume": 0.56, "hydrostatic_bulk_modulus_GPa": 47.0}, "ground_state": {"method": "r²SCAN+rVV10", "program": "dft", "energy_above_hull_meV_per_atom": 86, "magnetic_order": "ferromagnetic", "kind_of_order_is_decided_in_this_method": false}, "notes_on_the_results": {"notes": ["With 2% less and more volume (steps of 0.02 in ln V), and the shape and atoms relaxed, in the same magnetic order, the pressure changes by +0.99 and −0.89 GPa, which is a bulk modulus of 47.0 GPa. Each 1% of volume changes a by 0.20%, b by 0.47% and c by 0.33%.", "The integral of the spin density's size, which is 0.72 μB per atom, changes by −1.13% when squeezed and by +1.11% when stretched, so d ln m/d ln V is 0.56. The net moment changes by +0.001 and −0.001 μB per formula unit.", "The remaining notes are on the crystal's structure and ground state.", "The magnetic order is undecided, since the lowest states are too close to rank with confidence."]}, "run_times": {"this_property": ["r²SCAN+rVV10 relaxation in a fixed cell, 8 runs (12 atoms, 288 k-points, spin-polarised): from 25 s (1 step) to 1.8 min (4 steps) on 16 vCPUs, summing to 8.5 min."]}}